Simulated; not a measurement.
{"formula": "In2CrF6", "space_group": "P-1", "property": "lattice thermal conductivity", "of": {"temperature_K": 600}, "method": {"name": "the phonons' Boltzmann equation with three-phonon, four-phonon and isotope scattering but none by spins, and wave-like tunnelling between branches, on forces from r²SCAN+U", "program": "The DFT code, phono3py 4.13 and FourPhonon 1.3, with our own scripts for the force constants", "known_error": "In our tests near 300 K, some in PBEsol, crystals that were too anharmonic for this method or had imaginary modes came out at 0.3 to 4 times the measured value."}, "notes": ["The crystal is taken as perfectly ordered, and any mixing of its elements on one kind of site, as in a solid solution, would usually lower the conductivity, and greatly if their masses differ widely.", "The forces are those of the antiferromagnetic state that was calculated, at 0 K. Heat that the spins carry is left out, and so is their scattering of phonons. That scattering would lower the lattice's part, above all where the spins are disordered. In our test at 300 K, MnF₂, MnO and MnTe, and NiO and Fe₂O₃ with a U, came out at 0.7 to 1.4 times their measured conductivities, but Cr₂O₃ at 3.4 times.", "An element's sites are numbered in the order in which the structure lists them.", "Wavevectors q are in the reciprocal axes of the conventional cell.", "The remaining notes are on the crystal's structure and ground state.", "In our tests on five chlorides and bromides, the gap in r²SCAN with a U was up to 1.5 eV too narrow. We have tested no fluoride, whose gap may be several eV too narrow.", "r²SCAN+U can choose the wrong magnetic order, or give one to a crystal that really has none."], "caution": "Some of these results are doubtful; see the notes after them.", "values": {"conductivity_W_per_m_K": null}, "structure": {"cell": {"a": 5.263, "b": 5.101, "c": 5.265, "alpha": 102.16, "beta": 95.75, "gamma": 85.65}, "sites": [["In", "2i", 0.3381, 0.3259, 0.5509], ["Cr", "1a", 0, 0, 0], ["F", "2i", 0.0373, 0.7324, 0.6607], ["F", "2i", 0.1711, 0.2736, 0.8737], ["F", "2i", 0.3687, 0.9448, 0.2792]], "relaxed_in": "r²SCAN+U (U = 1 eV on Cr)", "starting_structure": "a calculated one from the Alexandria database"}, "ground_state": {"method": "r²SCAN+U", "program": "dft", "energy_above_hull_meV_per_atom": 48, "magnetic_order": "antiferromagnetic"}, "notes_on_the_results": {"notes": ["The conductivity isn't settled, since in displacements as large as thermal motion's at 600 K the cubic forces are 30.9% of the harmonic ones, and we trust force constants of the lattice at rest only up to 30%. The fitted force constants give no imaginary phonon.", "Its phonons' widths are on average 14.1% of their frequencies, where we trust this perturbation theory only up to 8%. The solution itself came to 0.97 W/(m K), as a mean over directions. That and the figures below may be far off, and count as no values. In our tests, crystals that were too anharmonic mostly came out at 0.4 to 0.9 times their measured conductivities, but CuI at 4 times. The force constants were fitted to the forces in 78 randomly displaced supercells, with Born charges found by perturbation theory with PBEsol+U, on the crystal as relaxed in that, with a U of 2.8 eV on Cr.", "By direction, the solution came to 0.94 W/(m K) along a, 0.94 along b and 1.06 along c, and its principal values are 0.84, 0.93 and 1.13. The lowest lies 33° from the normal to b and c.", "The heat capacity is 2.62 MJ/(m³ K). In displacements as large as classical thermal motion's, the cubic forces are 31% of the harmonic ones. The strongest bonds set that figure, which says little of a loosely held atom. Over all the modes, most of which carry little heat, the phonons' widths are on average 14.1% of their frequencies. Four-phonon collisions make 32% of the scattering of those that carry the heat.", "Half of the heat is carried by phonons below 51 cm⁻¹, and nine tenths below 320, in a spectrum that reaches 582 and whose widest gap runs from 476 to 510. Half is carried by free paths of over 1.9 nm, in modes that hold 2.1% of the heat capacity. Half is carried by phonons that are faster than 1.9 km/s, and half by those that live longer than 1.1 ps. These medians follow whichever modes still carry the heat, so more scattering can raise them.", "By frequency, in steps of 50 cm⁻¹ from zero, the shares of the heat are 49, 20, 7, 6, 3, 2, 3, 2 and 3%, with 3% above 450. By branch, counted from the lowest at each wavevector, the first 6 carry 18, 27, 20, 2, 3 and 2%, and the other 21 together 28%.", "These are the 8 modes with the largest shares of the heat on this mesh of 1,331 wavevectors, each with its number of equivalent wavevectors, its frequency, speed and lifetime, and their joint share: branch 3 at q = (0, 0, 1/11), ×2, 20 cm⁻¹, 3.4 km/s, 10 ps, 1.9%; branch 2 at q = (0, 0, 1/11), ×2, 14 cm⁻¹, 3.0 km/s, 12 ps, 1.8%; branch 2 at q = (1/11, 1/11, 0), ×2, 21 cm⁻¹, 3.2 km/s, 8.2 ps, 1.2%; branch 3 at q = (1/11, 0, 0), ×2, 22 cm⁻¹, 3.8 km/s, 5.1 ps, 1.2%; branch 2 at q = (1/11, 0, 0), ×2, 14 cm⁻¹, 2.6 km/s, 10 ps, 1.2%; branch 2 at q = (0, 1/11, 0), ×2, 14 cm⁻¹, 2.4 km/s, 11 ps, 1.1%; branch 1 at q = (0, 0, 1/11), ×2, 12 cm⁻¹, 2.1 km/s, 14 ps, 0.9%; branch 3 at q = (1/11, 0, −1/11), ×2, 30 cm⁻¹, 3.8 km/s, 4.4 ps, 0.9%. The modes nearest Γ also stand for the longer waves that the mesh misses, so their shares, and those of the lowest frequencies, depend on the mesh. The four-phonon rates are sampled at random, so the lifetime and share of a mode that is scattered mostly that way can be far off.", "It would be 29% higher without four-phonon scattering, the same with one isotope of each element, and 1% lower by relaxation times, which treat every collision as resisting the flow. Tunnelling between modes gives 47% of it, or 0.46 W/(m K), which is left out of the shares of the heat above. Our own correction for the longest sound waves, which phono3py's mesh samples poorly, gives 5% of the conductivity. In grains of 100 nm, whose walls scatter every phonon, it is 0.93 W/(m K), or 96% as much. That includes 0.46 W/(m K) of tunnelling, which was calculated again with the walls' scattering added to the modes' widths. Of the heat in those grains, tunnelling aside, half is carried below 55 cm⁻¹ and nine tenths below 336, and the lowest three branches carry 62%. With tunnelling, the conductivity within such a grain is 0.91 W/(m K) along a, 0.91 along b and 1.02 along c. Tunnelling isn't calculated again for the mean values without four-phonon scattering and with one isotope of each element, but is held at 0.46 W/(m K).", "By the fitted force constants, the lowest optical mode at Γ is 72 cm⁻¹, with 89% of its kinetic energy on F (51% on F3 and 23% on F2) and 11% on In; and the lowest mode of the waves that double the cell, at q = (1/2, 0, 1/2), is 34 cm⁻¹, with 67% of its kinetic energy on In, 22% on F (12% on F3) and 11% on Cr. Under 40 cm⁻¹ the fit can be off by tens of cm⁻¹, and can hide a weak instability. A mode can be low because its atoms are heavy, so these shares needn't show which atom is held most loosely.", "At 600 K its phonons are strongly damped. Heat then also shifts their frequencies, which is left out, and can change the value by a third or more.", "A separate calculation of its harmonic spectrum, by frozen waves, found no imaginary mode at its own wavevectors."]}, "run_times": {"this_property": ["Drawing of randomly displaced supercells: 2 s on 4 vCPUs (AMD EPYC).", "r²SCAN+U single point, 82 runs (spin-polarised): from 20 s (54 atoms, 2×2×2 k-mesh) to 91 s (90 atoms, 12 k-points) on 16 vCPUs (AMD EPYC), summing to 66 min.", "PBEsol+U single point, 4 runs (18 atoms, spin-polarised): from 10 s (24 k-points, light settings) to 19 s (40 k-points) on 4 vCPUs (AMD EPYC), summing to 53 s.", "PBEsol+U single point (18 atoms, 140 k-points, spin-polarised): 13 s on 16 vCPUs (AMD EPYC).", "PBEsol+U search for the lowest filling of the orbitals, 2 runs (18 atoms, 12 k-points, spin-polarised, light settings): 9 to 10 s each on 4 vCPUs (AMD EPYC).", "PBEsol+U relaxation (18 atoms, 40 k-points, spin-polarised, 7 steps): 25 s on 16 vCPUs (AMD EPYC).", "PBEsol+U single point with band energies, 3 runs (18 atoms, 140 k-points, spin-polarised): from 13 s (bands at 15 k-points) to 38 s (bands at 130 k-points) on 16 vCPUs (AMD EPYC), summing to 67 s.", "PBEsol+U DFPT permittivity and Born charges with their ground state (18 atoms, 60 k-points, further k-points of its own for the field's response, spin-polarised): 44 s on 16 vCPUs (AMD EPYC).", "phono3py and FourPhonon, phonon Boltzmann transport with three-phonon scattering and randomly sampled four-phonon processes, after a fit of force constants to given forces (9 atoms, 1,331 three-phonon q-points): 20 min on 16 vCPUs (AMD EPYC).", "Together these used 24 vCPU-hours."]}}